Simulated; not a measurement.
{"formula": "Ce2Pd2Cd", "space_group": "P4/mbm", "property": "electric field gradients and quadrupole couplings", "method": {"name": "r²SCAN", "program": "our DFT code", "known_error": "In our tests on 74 crystals, none a known magnet or with a U, 83 quadrupole couplings lay typically 10% from the measured ones, but small ones can be far off, and in four salts with nearly degenerate d orbitals Fe's Mössbauer splittings were mostly 1.6 to 3 times too large."}, "notes": ["The gradients are for atoms at rest. Vzz is the tensor's principal value of largest size. A coupling is the size of eQVzz/h, for the isotope's tabulated quadrupole moment Q (Stone, IAEA, INDC(NDS)-0833, 2021).", "Spin–orbit coupling is left out, which can move the gradients at and beside Ce. In our tests it moved some heavy elements' by next to nothing, and Bi's in Bi₂Se₃ by over half.", "The gradient at Pd is what is left of large parts that cancel. In our repeats of gradients over 0.3 × 10²¹ V/m² that passed our other checks, our DFT code's and VASP's sizes differed by over a quarter at 3 of 36 sites of Pd and 12 of 55 of Pt.", "The gradients are those of the magnetic state, whose order, uneven filling of the orbitals or slight distortion can give a site a gradient or an asymmetry that the structure's symmetry forbids. Where it makes a site's atoms differ, the largest is given. An NQR line leaves out the hyperfine field of that order, which would split it.", "The remaining notes are on the crystal's structure and ground state.", "r²SCAN leaves the 4f electron of trivalent Ce at the Fermi level, which can make an insulator a metal. A partly filled 4f shell has several states in r²SCAN, and a calculation can end in one that is up to 0.1 eV per atom above the lowest.", "r²SCAN can give a metal moments that are too large, or that the real one lacks, and can choose the wrong order."], "caution": "Some of these results are doubtful; see the notes after them.", "values": {"sites": {"Ce": {"Vzz_1e21_V_per_m2": null}, "Pd": {"Vzz_1e21_V_per_m2": 9.98, "asymmetry": 0.61, "Vzz_axis": "along c", "isotope": "105Pd", "quadrupole_coupling_size_MHz": 159, "highest_NQR_line_MHz": 45.0}, "Cd": {"Vzz_1e21_V_per_m2": 4.74, "asymmetry": 0.04}}}, "structure": {"cell": {"a": 7.815, "c": 3.902}, "sites": [["Ce", "4g", 0.1749, 0.6749, 0], ["Pd", "4h", 0.3713, 0.8713, 0.5], ["Cd", "2b", 0, 0, 0.5]], "relaxed_in": "r²SCAN", "starting_structure": "a calculated one from the Materials Project"}, "ground_state": {"method": "r²SCAN", "program": "our DFT code", "energy_above_hull_meV_per_atom": 0, "magnetic_order": "antiferromagnetic", "kind_of_order_is_decided_in_this_method": false}, "notes_on_the_results": {"notes": ["In 10²¹ V/m², Vzz comes out as −2.13 (asymmetry 0.87) at Ce. That isn't given as a value, since the f shell may be partly filled, and this calculation can't be relied on for which of its orbitals are filled.", "By Löwdin's projections, Pd's d orbitals hold 9.31 electrons, and dxy + dx²−y² − (dxz + dyz)/2 − dz² is +0.03, with z along the axis of Vzz. These counts move charge from anions to cations, so they compare only between sites with like neighbours, and to about 0.03 electron. A positive imbalance makes Vzz more positive, but uneven p orbitals, which aren't counted, often outweigh it.", "At Cd, a coarser mesh of k-points may change the gradient by up to a quarter, or by 0.04 × 10²¹ V/m² where it is small.", "Where the asymmetry is near 1, Vzz's sign and axis say little.", "The remaining notes are on the crystal's structure and ground state.", "The magnetic order is undecided, since the lowest states are too close to rank with confidence.", "A distortion to a lower symmetry strains the crystal by up to 0.3%, which is averaged out in the structure that is given."]}, "run_times": {"this_property": ["Our DFT code, r²SCAN single point with electric field gradients, with its SCF unconverged, 4 runs (20 atoms, spin-polarised): from 17 min (200 k-points) to 57 min (392 k-points) on 16 vCPUs (AMD EPYC), summing to 2.2 h.", "Our DFT code, r²SCAN single point with electric field gradients, 2 runs (20 atoms, spin-polarised): 22 min (200 k-points) and 90 min (392 k-points) on 32 vCPUs.", "Our DFT code, r²SCAN single point, with its SCF unconverged (20 atoms, 200 k-points, spin-polarised): 19 min on 16 vCPUs (AMD EPYC).", "Our DFT code, r²SCAN single point (20 atoms, 200 k-points, spin-polarised): 23 min on 32 vCPUs (AMD EPYC).", "Together these used 111 vCPU-hours."]}}